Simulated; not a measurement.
{"material": "P2₁/c MoO₂(10-1) on Fd-3m YIr₂(110)", "family": "joints between two conductors", "design": {"substrate": "YIr2", "film": "MoO2", "fit": 1}, "method": "One abrupt interface between two stoichiometric slabs in vacuum, at 0 K, with the film strained to the substrate. Indices are on the axes of each space group's standard setting. Each crystal was relaxed beforehand in r²SCAN+rVV10 in VASP. The learned potential PET-MAD ranked its faces and endings, and with D3 chose the arrangement, and but for magnetic metals and some other magnets set the film's thinning and inner displacements and each slab's far face, which DFT holds as they are. r²SCAN+rVV10 in our DFT code (PAW, 480 eV, dipole correction) relaxed up to 6 Å on each side of the interface, and the same atoms of each slab alone, for up to three pairs of endings. The values are those of the pair with the highest work of separation less the cost of its two cuts, which is the potential's less what the bare slabs gain in DFT.", "check_against_measurements": {"summary": "The works were compared with published values for 30 pairs. The 6 pairs of solid elements, whose values rest on estimated surface energies, were 0.27 J/m² off (root mean square), but the 24 of a metal on a carbide, nitride or boride, mostly measured as liquid drops and then raised by 28% (the median by which the solid metals' calculated surface energies exceed their liquids' measured surface tensions), were 1.3 J/m² too high on average, and their differences hardly beat predicting none (1.15 against 1.26 J/m²). The work functions of 41 faces, nearly all of elements, were 0.31 eV off, and 0.11 eV too low on average. Works between other compounds, and the distance, are unchecked. About a fifth of the library was added after this comparison: most of its magnets, ordered alloys and semimetals, every crystal of over 24 atoms, and those with Pr, Nd or a noble gas.", "properties": {"work of separation": {"bar": "missed, with an error in a change of 1.18 J/m², against a bar of 0.45 and 1.44 for predicting no change", "least_change_taken_as_resolved": "1.45 J/m²"}, "contact potential": {"bar": "missed, with an error in a change of 0.41 eV, against a bar of 0.30 and 0.82 for predicting no change", "least_change_taken_as_resolved": "0.45 eV"}}}, "warnings": ["MoO₂ is taken to have no magnetic order, and so has no spin here, whether or not r²SCAN would give it a moment.", "Nothing tests how far the two crystals would react in time, or whether this interface could be grown. Other faces, endings or oxygen contents can give very different values."], "caution": "Some of these results are doubtful; see the notes after them.", "substrate": {"formula": "YIr2", "space_group": "Fd-3m", "lattice_lengths_A": [7.514, 7.514, 7.514], "face": "(110)", "cells_in_the_ending": 1, "outer_planes_before_relaxing": "Y₂Ir₂, Ir₂ at 1.3 Å, Y₂Ir₂ at 2.7 Å", "on_the_relaxed_bare_face": "each element's outermost atom lies at a depth of 0.0 Å for Y and 0.1 Å for Ir", "bare_work_function_eV": 3.65}, "film": {"formula": "MoO2", "space_group": "P2_1/c", "lattice_lengths_A": [5.534, 4.865, 5.636], "face": "(10-1)", "cells_in_the_ending": 1, "outer_planes_before_relaxing": "O₂, Mo₂ at 1.1 Å, O₂ at 2.2 Å, O₂ at 2.5 Å (the cut goes through a plane of O₃, and leaves it partly filled, with O₂)", "on_the_relaxed_bare_face": "each element's outermost atom lies at a depth of 0.0 Å for O and 1.3 Å for Mo", "note": "The lattice lengths are the unstrained crystal's, and the bare levels the strained film's.", "bare_work_function_eV": 6.33}, "fit": "3 cells of MoO₂(10-1) on 2 of YIr₂(110), with [101] along [1-10], in 79.8 Å² and 150 atoms; the film is strained by +3.0% and −4.6% in the plane and +0.2% along its normal", "values": {"work_of_separation_J_per_m2": 2.64, "shortest_distance_across_A": 2.14, "contact_potential_eV": 2.67}, "standard_errors": {}, "definitions": {"work_of_separation_J_per_m2": "The energy to part the interface into two relaxed slabs, with the film still strained.", "shortest_distance_across_A": "The shortest distance between an atom of the substrate and one of the film.", "contact_potential_eV": "The film's work function less the substrate's, on the bare faces that join."}, "search": ["the learned potential PET-MAD, with D3's dispersion, relaxed 32 placings of 3 pairs of endings, and has a work of separation of 2.49 J/m² for this one", "YIr₂ ends, before relaxing and in one cell of its face, in Y₂Ir₂, Ir₂ at 1.3 Å, Y₂Ir₂ at 2.7 Å", "MoO₂ ends, before relaxing and in one cell of its face, in O₂, Mo₂ at 1.1 Å, O₂ at 2.2 Å, O₂ at 2.5 Å (the cut goes through a plane of O₃, and leaves it partly filled, with O₂)"], "other_endings": ["in the same DFT with YIr₂ ending in Ir₂, Y₂Ir₂ at 1.3 Å, Ir₂ at 2.7 Å, which ranks 0.39 J/m² behind: contact potential +1.81 eV and work of separation 2.27 J/m², with a bare work function of 4.52 eV for YIr₂ and O–Ir nearest across (its joined cell's furthest atom, of O, moved 0.99 Å)", "in the same DFT with YIr₂ ending in Ir, Y₂Ir₂ at 1.3 Å, Ir₂ at 2.7 Å (the cut goes through a plane of Ir₂, and leaves it partly filled, with Ir), which ranks 0.56 J/m² behind: contact potential +2.10 eV and work of separation 2.02 J/m², with a bare work function of 4.23 eV for YIr₂ and O–Ir nearest across (its joined cell's furthest atom, of O, moved 0.74 Å)"], "bonding": "shortest distance across 2.14 Å (O–Ir, the film's atom first); contacts within 1.17 times their covalent radii and 0.7 Å of both atoms' shortest: O–Ir 2.5 per nm² at 2.14–2.17 Å, O–Y 12.5 per nm² at 2.20–2.33 Å, Mo–Ir 3.8 per nm² at 2.72–2.77 Å, Mo–Y 1.3 per nm² at 2.91 Å", "structure": {"cell_A": [[5.313, 0.0, 0.0], [0.0, 15.027, 0.0], [0.0, 0.0, 40.32]], "symbols": "Ir Ir Y Y Ir Ir Ir Ir Y Y Ir Ir Ir Ir Y Y Ir Ir Ir Ir Y Y Ir Ir Ir Ir Y Y Ir Ir Ir Ir Y Y Ir Ir Ir Ir Y Y Ir Ir Ir Ir Y Y Ir Ir Ir Ir Y Y Ir Ir Ir Ir Y Y Ir Ir O O Mo Mo O O O O Mo Mo O O O O Mo Mo O O O O Mo Mo O O O O Mo Mo O O O O Mo Mo O O O O Mo Mo O O O O Mo Mo O O O O Mo Mo O O O O Mo Mo O O O O Mo Mo O O O O Mo Mo O O O O Mo Mo O O O O Mo Mo O O O O Mo Mo O O", "substrate_atoms": 60, "positions_from_the_learned_potential_A": [[2.67, 2.93, 7.42], [0.01, 6.47, 7.42], [2.66, 5.73, 8.38], [0.0, 3.66, 8.38], [1.34, 0.94, 8.63], [3.99, 0.94, 8.62], [5.31, 6.56, 9.95], [2.66, 2.83, 9.95], [5.31, 1.88, 11.22], [2.66, 15.02, 11.21], [3.99, 4.7, 11.22], [1.33, 4.69, 11.22], [2.66, 2.82, 12.6], [0.0, 6.57, 12.6], [2.66, 5.64, 13.93], [0.0, 3.76, 13.93], [1.33, 0.94, 13.93], [3.98, 0.94, 13.93], [0.01, 6.56, 15.3], [2.66, 2.87, 15.25], [5.31, 1.85, 16.46], [2.66, 0.0, 16.49], [3.95, 4.75, 16.69], [1.35, 4.73, 16.7], [2.65, 2.63, 17.83], [5.31, 6.74, 17.9], [2.58, 5.89, 19.63], [5.26, 3.58, 19.0], [1.31, 0.89, 19.14], [3.95, 0.81, 19.25], [2.67, 10.44, 7.42], [0.01, 13.98, 7.42], [2.66, 13.24, 8.38], [0.0, 11.18, 8.38], [1.34, 8.46, 8.63], [3.99, 8.45, 8.62], [5.31, 14.07, 9.95], [2.66, 10.35, 9.95], [5.31, 9.39, 11.22], [2.66, 7.51, 11.21], [3.99, 12.21, 11.22], [1.33, 12.21, 11.22], [2.66, 10.33, 12.6], [0.0, 14.09, 12.6], [2.66, 13.15, 13.93], [0.0, 11.27, 13.93], [1.33, 8.45, 13.93], [3.98, 8.45, 13.93], [0.0, 14.06, 15.24], [2.65, 10.32, 15.3], [0.0, 9.44, 16.64], [2.65, 7.49, 16.62], [4.01, 12.18, 16.62], [1.3, 12.19, 16.65], [2.66, 10.26, 17.92], [5.3, 14.19, 17.82], [2.67, 13.17, 19.02], [0.03, 11.23, 19.53], [1.34, 8.65, 19.38], [3.98, 8.6, 19.33], [3.83, 3.75, 32.9], [1.22, 3.94, 32.76], [5.12, 3.66, 31.52], [2.59, 3.69, 31.45], [1.2, 2.53, 30.63], [3.87, 2.47, 30.57], [5.19, 5.07, 30.32], [2.57, 5.11, 30.23], [1.1, 1.14, 29.14], [4.0, 6.1, 29.06], [2.54, 2.15, 28.13], [5.24, 2.24, 28.02], [1.23, 4.72, 27.87], [3.93, 4.65, 27.76], [2.46, 3.61, 26.77], [0.05, 3.68, 26.65], [3.9, 2.63, 25.68], [1.28, 2.55, 25.57], [2.59, 5.08, 25.48], [5.28, 5.17, 25.37], [3.82, 1.15, 24.38], [1.41, 6.18, 24.32], [5.26, 2.16, 23.24], [2.63, 2.18, 23.15], [3.91, 4.68, 23.07], [1.31, 4.64, 23.07], [5.25, 3.68, 22.08], [2.63, 3.64, 21.98], [1.28, 4.25, 20.62], [3.93, 4.26, 20.59], [3.83, 8.76, 32.9], [1.22, 8.95, 32.76], [5.12, 8.66, 31.52], [2.59, 8.7, 31.45], [1.2, 7.54, 30.63], [3.87, 7.48, 30.57], [5.19, 10.08, 30.32], [2.57, 10.12, 30.23], [1.1, 6.15, 29.14], [4.0, 11.11, 29.06], [2.54, 7.16, 28.13], [5.24, 7.25, 28.02], [1.23, 9.73, 27.87], [3.93, 9.66, 27.76], [2.46, 8.62, 26.77], [0.05, 8.68, 26.65], [3.89, 7.65, 25.72], [1.28, 7.57, 25.6], [2.58, 10.02, 25.35], [5.28, 10.11, 25.23], [3.82, 6.22, 24.41], [1.4, 11.12, 24.19], [5.25, 7.18, 23.31], [2.65, 7.28, 23.22], [3.96, 9.75, 22.77], [1.31, 9.68, 22.67], [5.2, 8.47, 21.78], [2.75, 8.57, 21.73], [1.32, 7.24, 20.98], [3.97, 7.13, 20.9], [3.83, 13.77, 32.9], [1.22, 13.96, 32.76], [5.12, 13.67, 31.52], [2.59, 13.71, 31.45], [1.2, 12.55, 30.63], [3.87, 12.48, 30.57], [5.19, 0.06, 30.32], [2.57, 0.1, 30.23], [1.1, 11.16, 29.14], [4.0, 1.09, 29.06], [2.54, 12.16, 28.13], [5.24, 12.26, 28.02], [1.23, 14.74, 27.87], [3.93, 14.67, 27.76], [2.46, 13.63, 26.77], [0.05, 13.69, 26.65], [3.89, 12.62, 25.66], [1.28, 12.55, 25.55], [2.58, 0.02, 25.43], [5.29, 0.13, 25.33], [3.82, 11.17, 24.28], [1.4, 1.09, 24.27], [5.24, 12.21, 23.18], [2.64, 12.25, 23.1], [3.99, 14.8, 22.99], [1.3, 14.74, 22.79], [5.16, 13.66, 21.88], [2.77, 13.71, 21.88], [1.28, 12.76, 20.73], [3.96, 12.49, 20.71]], "relaxed_positions_A": [[2.67, 2.93, 7.42], [0.01, 6.47, 7.42], [2.66, 5.73, 8.38], [0.0, 3.66, 8.38], [1.34, 0.94, 8.63], [3.99, 0.94, 8.62], [5.31, 6.56, 9.95], [2.66, 2.83, 9.95], [5.31, 1.88, 11.22], [2.66, 15.02, 11.21], [3.99, 4.7, 11.22], [1.33, 4.69, 11.22], [2.66, 2.82, 12.6], [0.0, 6.57, 12.6], [2.66, 5.64, 13.93], [0.0, 3.76, 13.93], [1.33, 0.94, 13.93], [3.98, 0.94, 13.93], [0.0, 6.56, 15.28], [2.66, 2.84, 15.27], [5.31, 1.86, 16.47], [2.66, 0.01, 16.49], [3.97, 4.74, 16.67], [1.36, 4.73, 16.7], [2.66, 2.64, 17.84], [5.33, 6.75, 17.9], [2.58, 5.87, 19.61], [5.27, 3.55, 19.0], [1.27, 0.91, 19.14], [3.92, 0.82, 19.25], [2.67, 10.44, 7.42], [0.01, 13.98, 7.42], [2.66, 13.24, 8.38], [0.0, 11.18, 8.38], [1.34, 8.46, 8.63], [3.99, 8.45, 8.62], [5.31, 14.07, 9.95], [2.66, 10.35, 9.95], [5.31, 9.39, 11.22], [2.66, 7.51, 11.21], [3.99, 12.21, 11.22], [1.33, 12.21, 11.22], [2.66, 10.33, 12.6], [0.0, 14.09, 12.6], [2.66, 13.15, 13.93], [0.0, 11.27, 13.93], [1.33, 8.45, 13.93], [3.98, 8.45, 13.93], [0.01, 14.11, 15.26], [2.65, 10.3, 15.29], [0.0, 9.43, 16.65], [2.65, 7.49, 16.61], [4.01, 12.2, 16.6], [1.31, 12.21, 16.63], [2.67, 10.28, 17.87], [5.29, 14.19, 17.83], [2.67, 13.2, 19.0], [0.04, 11.25, 19.45], [1.36, 8.63, 19.36], [3.97, 8.59, 19.3], [3.81, 3.72, 32.87], [1.21, 3.92, 32.74], [5.11, 3.63, 31.49], [2.58, 3.66, 31.42], [1.18, 2.51, 30.6], [3.86, 2.44, 30.54], [5.17, 5.04, 30.3], [2.56, 5.08, 30.21], [1.09, 1.12, 29.12], [3.98, 6.08, 29.03], [2.53, 2.12, 28.1], [5.22, 2.21, 27.99], [1.22, 4.7, 27.84], [3.92, 4.63, 27.73], [2.44, 3.59, 26.74], [0.03, 3.65, 26.62], [3.88, 2.62, 25.65], [1.27, 2.53, 25.54], [2.58, 5.07, 25.48], [5.28, 5.15, 25.35], [3.81, 1.13, 24.33], [1.41, 6.15, 24.3], [5.26, 2.1, 23.18], [2.62, 2.13, 23.09], [3.89, 4.6, 23.11], [1.33, 4.57, 23.1], [5.26, 3.67, 22.05], [2.62, 3.62, 21.96], [1.28, 4.27, 20.63], [3.93, 4.26, 20.61], [3.81, 8.73, 32.87], [1.21, 8.93, 32.74], [5.11, 8.64, 31.49], [2.58, 8.67, 31.42], [1.18, 7.51, 30.6], [3.86, 7.45, 30.54], [5.17, 10.05, 30.3], [2.56, 10.09, 30.21], [1.09, 6.13, 29.12], [3.98, 11.09, 29.03], [2.53, 7.13, 28.1], [5.22, 7.22, 27.99], [1.22, 9.7, 27.84], [3.92, 9.64, 27.73], [2.44, 8.6, 26.74], [0.03, 8.66, 26.62], [3.88, 7.62, 25.69], [1.27, 7.55, 25.57], [2.58, 9.99, 25.34], [5.28, 10.08, 25.22], [3.81, 6.18, 24.37], [1.4, 11.08, 24.16], [5.25, 7.12, 23.27], [2.64, 7.25, 23.19], [3.96, 9.73, 22.76], [1.32, 9.67, 22.68], [5.19, 8.44, 21.78], [2.75, 8.55, 21.73], [1.31, 7.23, 20.97], [3.97, 7.11, 20.88], [3.81, 13.74, 32.87], [1.21, 13.94, 32.74], [5.11, 13.65, 31.49], [2.58, 13.68, 31.42], [1.18, 12.52, 30.6], [3.86, 12.46, 30.54], [5.17, 0.03, 30.3], [2.56, 0.07, 30.21], [1.09, 11.14, 29.12], [3.98, 1.07, 29.03], [2.53, 12.14, 28.1], [5.22, 12.23, 27.99], [1.22, 14.71, 27.84], [3.92, 14.65, 27.73], [2.44, 13.6, 26.74], [0.03, 13.67, 26.62], [3.88, 12.6, 25.64], [1.27, 12.52, 25.53], [2.58, 0.0, 25.41], [5.28, 0.11, 25.31], [3.82, 11.13, 24.26], [1.4, 1.06, 24.22], [5.24, 12.18, 23.18], [2.64, 12.22, 23.09], [3.97, 14.75, 22.97], [1.32, 14.69, 22.79], [5.15, 13.61, 21.87], [2.79, 13.65, 21.88], [1.29, 12.73, 20.72], [3.97, 12.44, 20.67]], "largest_force_eV_per_A": 0.047}, "notes_on_the_results": {"warnings": ["The joined cell has rearranged, moving an atom of O in MoO₂ by 1.7 Å, and another search could end elsewhere."]}, "run_times": ["structure search with the learned potential PET-MAD and D3 (150 atoms): 354 s on 16 vCPUs (AMD EPYC).", "r²SCAN+rVV10 relaxation of a slab in our DFT code, 7 runs (60 to 150 atoms): 75 to 1,866 s each on 16 vCPUs (AMD EPYC, Intel Xeon).", "r²SCAN+rVV10 single point of a slab in our DFT code, 7 runs (60 to 150 atoms): 54 to 322 s each on 16 vCPUs (AMD EPYC)."]}